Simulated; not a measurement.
{"step": "Ti(CH3)Cl3* → TiCl3* + CH3*", "covered_by": "CH3*, 10 in the cell, or 7.1 a nm²", "face": "Al₃Ti(110)", "about": "Part of a network of reactions for the thermal atomic layer deposition of Al3Ti on itself. The slab was cut from the crystal at rev-vdW-DF2's lattice (a = 3.833, c = 8.610 Å), and is 8.1 Å thick, with its lowest 57% of atoms held and Al outermost. In rev-vdW-DF2 it had the lowest surface energy of 23 endings of 9 low-index faces that aren't polar, each in its smallest cell, at chemical potentials midway between those of the film's equilibria with its two neighbouring solids. In rev-vdW-DF2's tests of this slab with Cl, CO and an adatom, a finer k-mesh than the energies' moved an energy of adsorption by up to 0.03 eV (1.9%), a wider cell (where the site was the same) by 0.007 eV (0.5%), and more held layers by 0.07 eV (4.5%), where the percentages are of those energies' mean size.", "method": "Plane-wave PAW DFT in our DFT code. rev-vdW-DF2 made the structures and vibrations, from starts that learned potentials proposed, and r²SCAN+rVV10, optB88-vdW and RPBE are single points on those structures. optB88-vdW is close kin to rev-vdW-DF2, so their agreement shows little. RPBE has no dispersion, so it binds large fragments too weakly, to the slab and to each other. A star marks what is adsorbed. Energies are electronic, with no zero-point energy unless they say so. PET-MAD ran with D3 dispersion. The slab is Al66Ti18, with its lowest 48 atoms held, in a cell of 1.40 nm² by 27.5 Å, with a dipole correction. Its k-mesh is 2×2 shifted for structures and 3×3 shifted for energies, which are extrapolated from a Gaussian smearing of 0.2 eV. Each energy had a search for lower electronic states. rev-vdW-DF2's also tested for a magnet, and the other methods have spin only where it found one. In a bond or a structure the slab's atoms are marked (s) and the layer's (l), and z is from the slab's highest atom under the layer alone. Atoms count as bonded within 1.22 times the sum of their covalent radii plus 0.1 Å, and hollows of different stacking aren't told apart. Wavenumbers are with the slab held still, so by the reduced mass the stretch of a bond to one of its atoms is too low, by up to about half where that atom is much the lighter. The layer is held still too, so the stretch of a heavy atom's bond to one of its light atoms can be several times too low. The layer's copies are spectators, and whatever the equation names is added to them. Every structure has that same count, which stay whole on the slab but are arranged anew, and its energy is taken against the layer alone, as its own search arranged it, which needn't be the lowest way. What is added can squeeze the spectators into the rest of a small cell, which can cost more than on a wide face at this coverage. Only a metal atom that is added, bare or in a complex, may bond to spectators, and not if one of its ligands is their like. Any other bond to one counts as another species, and so as another step. Whether such a layer would form, or last at a process's temperature, isn't tested here. Each reactant and product is at its lowest found, in a cell of its own with the whole layer. But Ti(CH3)Cl3* was sought by landing the free molecule, so a lower form may lie behind a barrier. A path may pass through such a form, and the values still count from the given one.", "the_layer_alone_in_rev-vdW-DF2": {"copies_by_their_bonds": {"C to 1 Al": 10}}, "search": "The learned potential PET-MAD began 36 scans and 80 guesses with the bonds half made, tried tops in 144 further arrangements of the spectators, and refined the lowest. A further search put DFT's top on the clean face among the spectators. DFT tried only the lowest few paths, and a lower one may exist. Moves between sites, of the spectators too, are taken to be faster than the step.", "known_errors": ["Against 15 barriers of small molecules on Ru, Rh, Ir and NiAl, derived from measurements (three are those of functionals that match molecular beams, one of them RPBE), the mean absolute error was 0.41 eV (46% of the mean size) in rev-vdW-DF2, 0.50 (55%) in r²SCAN+rVV10, 0.35 (39%) in optB88-vdW and 0.16 (18%) in RPBE. On average rev-vdW-DF2 put the 7 from the gas 0.56 eV (77%) too low, the 5 splittings on the surface 0.29 eV (31%) too low and the 3 recombinations 0.28 eV (22%) too high. In rev-vdW-DF2, 29 differences between them of over 0.2 eV (0.87 on average) were 58% off, and 86% had the right sign. So rev-vdW-DF2 missed our pass mark (0.2 eV and 25%, with differences under 50% off and 85% right in sign). RPBE met it. Trends between faces are barely tested. No measured case had a halogen, a precursor or a large ligand, or was on Mo or a silicide.", "In all 26 whole reactions that were checked against tabulated enthalpies (of metal halides, carbonyls and RuO₄), all four methods put the way from the gaseous precursor to the film too far uphill, by a mean 1.6 to 1.9 eV a molecule (47% to 57% of the mean size). Their spread doesn't show this error, and how it's shared among the steps is unknown.", "That check is of clean faces. Among spectators only two values were checked, water's binding among O on Ru and CO's barrier to burning among O on Rh (with 0.44 of a layer, against the measured 0.5), and the mean absolute error was 0.18 eV (20% of the mean size) in rev-vdW-DF2, 0.33 (37%) in r²SCAN+rVV10, 0.18 (21%) in optB88-vdW and 0.27 (30%) in RPBE. These are too few for a pass.", "A lower arrangement may exist. A fragment that is no step's reactant has seldom had such a start.", "Of 161 random states and tops on covered faces, a search twice as long from another seed found one lower by over 0.1 eV for 29 (18%), by 1.12 eV at most, and only a higher one for 25. It found one for 1 of the 2 that had none.", "In 14 random cases with no spin in the narrower cells, VASP's r²SCAN+rVV10 gave the saddles' heights over their two ends within 0.008 eV of this program's on average (1.0% of their mean size), and 0.04 eV at worst."], "outcome": "The top is a saddle that was converged on DFT's forces, with a negative curvature along its mode. DFT relaxations from its two sides gave the structures before and after it. Those could stop at 0.05 eV/Å, so either may be a shelf and no true minimum.", "top_above_the_reactants_eV": {"covered": {"rev-vdW-DF2": 1.37, "r²SCAN+rVV10": 1.22, "optB88-vdW": 1.38, "RPBE": 2.08, "range": "0.86 eV, 57% of their mean size (0.16 eV without RPBE)"}, "clean": {"rev-vdW-DF2": 0.63, "r²SCAN+rVV10": 0.59, "optB88-vdW": 0.64, "RPBE": 0.53}}, "top_above_the_free_molecule_eV": {"covered": {"rev-vdW-DF2": 1.01, "r²SCAN+rVV10": 0.85, "optB88-vdW": 0.88, "RPBE": 2.28, "range": "1.43 eV, 114% of their mean size (0.16 eV without RPBE)", "signs": "agree"}, "clean": {"rev-vdW-DF2": -1.61, "r²SCAN+rVV10": -1.74, "optB88-vdW": -1.61, "RPBE": -0.39}}, "rates": {"about": "By transition-state theory, at kT/h over the highest in free energy of the top and the two sides, with no tunnelling, diffusion or count of equivalent paths. Where two fragments meet, a constant is per site, and is to be multiplied by both coverages. The adsorbate's atoms vibrate harmonically on a rigid slab, with imaginary modes and those under 50 cm⁻¹ raised to that, which understates the entropy of what is loosely bound. They leave out the layer's own vibrations and the entropy of its arrangements. The products apart have no energy here, so no rise to them is counted.", "°C": [200, 300, 400], "forward": {"rev-vdW-DF2_zero_point_change_to_the_top_eV": 0.0, "rev-vdW-DF2_prefactor_over_the_top_at_300_°C_per_s": "1.3e+12", "log10_rate_constant_per_s": {"rev-vdW-DF2": [-2.5, 0.0, 1.8], "r²SCAN+rVV10": [-1.0, 1.3, 2.9], "optB88-vdW": [-2.6, -0.1, 1.7], "RPBE": [-10.1, -6.2, -3.5], "range": [9.1, 7.5, 6.4], "range_without_RPBE": [1.6, 1.4, 1.2]}}, "from_the_gas": {"about": "Of an ideal gas that is trapped at every collision, and then either leaves or takes this step, on 15 sites a nm². It assumes a free way to where the path begins, which may be a ready hole in the layer, so the real chance may be orders of magnitude lower.", "collisions_per_site_and_s_at_10_Pa": [6200.0, 5600.0, 5200.0], "log10_chance_per_collision_if_the_way_in_is_free": {"rev-vdW-DF2": [-15.6, -13.5, -12.0], "r²SCAN+rVV10": [-13.8, -12.1, -10.8], "optB88-vdW": [-14.1, -12.3, -11.0], "RPBE": [-29.1, -24.7, -21.5], "range": [15.3, 12.6, 10.7], "range_without_RPBE": [1.8, 1.4, 1.2]}}}, "in_rev-vdW-DF2": {"apart": {"Ti(CH3)Cl3*": "it lies clear of the slab"}, "along_the_path": {"before": {"eV_against_the_top_on_the_structures_mesh": -1.22, "parting_Ti1–C2_Å": 2.05, "bonded": "it lies clear of the slab"}, "top": {"eV_against_the_top_on_the_structures_mesh": 0.0, "parting_Ti1–C2_Å": 3.34, "bonded": "C to 1 Al"}, "after": {"eV_against_the_top_on_the_structures_mesh": -0.01, "parting_Ti1–C2_Å": 3.64, "bonded": "C to 1 Al"}}, "at_the_top": {"bonds_to_the_slab_Å": {"C2–Al(s)": [2.04]}, "own_bonds_Å": {"C2–H3": 1.09, "C2–H4": 1.11, "C2–H5": 1.11, "Ti1–Cl6": 2.21, "Ti1–Cl7": 2.21, "Ti1–Cl8": 2.2}, "bader_charge_e": "not given, as its basins were doubtful", "work_function_eV": {"the_layer_alone": 4.74, "with_it": 4.82}, "moment_of_the_cell_μB": 1.0, "wavenumbers_cm-1": "6 17 25 31 42 54 69 93 100 136 241 298 333 440 466 475 583 655 1121 1350 1355 2831 2888 3060", "to_the_nearest_spectators_Å": ["H3–H(l) 1.83", "H5–C(l) 2.38", "C2–H(l) 2.62"], "structure_Å": "Ti1 0.00 0.00 4.52; C2 -0.08 0.44 1.20; H3 0.82 1.03 1.44; H4 -0.93 1.16 1.11; H5 -0.33 -0.21 2.06; Cl6 1.96 1.00 4.35; Cl7 -1.87 1.17 4.62; Cl8 0.05 -2.13 5.04; Al(s) 0.14 -0.83 -0.37; H(l) 2.64 1.19 1.40; C(l) -2.14 -1.74 1.90; H(l) 1.33 -1.67 1.84"}}, "notes": ["Ti(CH3)Cl3* is bound differently on the clean face (Ti to 4 Al and 1 Ti; C to 1 Al; Cl to 1 Al (×3)), so the two faces' values are of unlike states.", "In RPBE the reactant lies above the free molecule at this structure, so barriers and rates from that state mean little there."], "doubts": ["Some of these results are doubtful; see the notes after them."], "notes_on_the_results": {"doubts": ["In rev-vdW-DF2 1 of 7 starts of Ti(CH3)Cl3* didn't stay as they were. The lowest of those moved an atom of the surface by 1.8 Å, 0.36 eV above the given state.", "On a rigid slab the saddle has no imaginary mode, so its lowest one is left out of the rates.", "The top had the program's warning on its electronic state: unconfirmed state.", "The layer itself may not last. In rev-vdW-DF2 a structure of it in which one of the slab's atoms left its site lay 0.38 eV lower, and was set aside.", "The clean face's top had the program's warning on its electronic state: unconfirmed state."]}, "run_times": ["a search for a fragment's layers with the learned potential PET-MAD (172 atoms): 10,396 s on 16 vCPUs (AMD EPYC).", "anneals by molecular dynamics, and relaxations with a learned potential, and not DFT (124 atoms): 43 s on one shared H100.", "relaxations with a learned potential, and not DFT (124 atoms): 2 s on one shared H100.", "rev-vdW-DF2 relaxation of a slab in our DFT code, 5 runs (124 atoms): 107 to 323 s each on 16 vCPUs (AMD EPYC).", "rev-vdW-DF2 single point on a slab in our DFT code, with a search for lower electronic states, 3 runs (124 atoms): 44 to 334 s each on 16 vCPUs (AMD EPYC, Intel Xeon).", "a search for a fragment's poses with the learned potential PET-MAD (92 atoms): 869 s on 16 vCPUs (Intel Xeon).", "a search for a step's saddles with the learned potential PET-MAD, 3 runs (92 to 132 atoms): 2,557 to 4,364 s each on 16 vCPUs (AMD EPYC, Intel Xeon).", "a search for a fragment's poses among spectators with the learned potential PET-MAD (132 atoms): 746 s on 16 vCPUs (Intel Xeon).", "rev-vdW-DF2 search for a saddle and its ends in our DFT code, with the learned potential PET-MAD choosing the steps (132 atoms): 2,031 s on 16 vCPUs (Intel Xeon).", "r²SCAN+rVV10 single point on a slab in our DFT code, with a search for lower electronic states (124 atoms): 123 s on 16 vCPUs (AMD EPYC).", "optB88-vdW single point on a slab in our DFT code, with a search for lower electronic states (124 atoms): 75 s on 16 vCPUs (Intel Xeon).", "RPBE single point on a slab in our DFT code, with a search for lower electronic states (124 atoms): 42 s on 16 vCPUs (AMD EPYC).", "rev-vdW-DF2 single point on a slab in our DFT code, with a search for lower electronic states (132 atoms): 126 s on 32 vCPUs (AMD EPYC).", "r²SCAN+rVV10 single point on a slab in our DFT code, with a search for lower electronic states (132 atoms): 1,114 s on 32 vCPUs (Intel Xeon).", "optB88-vdW single point on a slab in our DFT code, with a search for lower electronic states (132 atoms): 133 s on 32 vCPUs (Intel Xeon).", "RPBE single point on a slab in our DFT code, with a search for lower electronic states (132 atoms): 104 s on 32 vCPUs (AMD EPYC).", "rev-vdW-DF2 force constants of an adsorbate by finite differences in our DFT code, 2 runs (132 atoms): 538 to 683 s each on 16 vCPUs (AMD EPYC)."]}